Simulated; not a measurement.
{"formula": "VW2Cr", "space_group": "P4/mmm", "property": "electric field gradients and quadrupole couplings", "method": {"name": "r²SCAN", "program": "dft", "known_error": "In our tests on 74 crystals, 83 quadrupole couplings of various elements lay typically 10% from the measured ones, and within 25% four times in five, though small ones can be far off."}, "notes": ["The gradients are for atoms at rest. Vzz is the tensor's principal value of largest size. A coupling is the size of eQVzz/h, for the isotope's tabulated quadrupole moment Q (Stone, IAEA, INDC(NDS)-0833, 2021).", "Spin–orbit coupling is left out, which can move the gradients at and beside W. In our tests it moved some heavy elements' by next to nothing, and Bi's in Bi₂Se₃ by over half.", "We haven't compared a gradient at W with measurement, so the known error doesn't cover it.", "The remaining notes are on the crystal's structure and ground state.", "r²SCAN puts the magnetic metals Cr, Fe and Co too low in energy beside many of their compounds, so one that has been made can seem unstable, most of all where that element is among its competing phases."], "caution": "Some of these results are doubtful; see the notes after them.", "structure": {"cell": {"a": 3.037, "c": 6.084}, "sites": [["V", "1a", 0, 0, 0], ["W", "2h", 0.5, 0.5, 0.2542], ["Cr", "1b", 0, 0, 0.5]], "relaxed_in": "r²SCAN", "starting_structure": "a calculated one from the Alexandria database"}, "values": {"sites": {"V": {"Vzz_1e21_V_per_m2": 1.09, "asymmetry": 0.0, "Vzz_axis": "along c", "isotope": "51V", "quadrupole_coupling_size_MHz": 1.37, "highest_NQR_line_MHz": 0.294}, "W": {"Vzz_1e21_V_per_m2": 0.53, "asymmetry": 0.0}, "Cr": {"Vzz_1e21_V_per_m2": -1.13, "asymmetry": 0.0, "isotope": "53Cr", "quadrupole_coupling_size_MHz": 4.1, "highest_NQR_line_MHz": 2.05}}}, "ground_state": {"method": "r²SCAN", "program": "dft", "energy_above_hull_meV_per_atom": 85, "magnetic_order": "none"}, "notes_on_the_results": {"notes": ["By Löwdin's projections, V's d orbitals hold 3.97 electrons, and dxy + dx²−y² − (dxz + dyz)/2 − dz² is +0.02, with z along the axis of Vzz. These counts move charge from anions to cations, so they compare only between sites with like neighbours, and to about 0.03 electron. A positive imbalance makes Vzz more positive, but uneven p orbitals, which aren't counted, often outweigh it.", "At W and Cr, a coarser mesh of k-points may change the gradient by up to a quarter, or by 0.04 × 10²¹ V/m² where it is small."]}, "run_times": {"this_property": ["r²SCAN single point with electric field gradients (4 atoms, 17,576 k-points): 23 s on 16 vCPUs (Intel Xeon).", "r²SCAN single point with electric field gradients (4 atoms, 7,056 k-points): 33 s on 4 vCPUs (Intel Xeon).", "r²SCAN single point (4 atoms, 3,872 k-points): 29 s on 4 vCPUs (Intel Xeon).", "Together these used 10 vCPU-minutes."]}}